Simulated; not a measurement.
{"formula": "Ag6TaF12", "space_group": "R-3", "property": "magnetic moments under pressure", "method": {"name": "r²SCAN, from cells of slightly less and more volume with the shape and atoms relaxed, at 0 K", "program": "dft", "known_error": "In our tests of r²SCAN on three strongly magnetic metals, the net moment's fall with pressure was within 12% of the measured one in two of them, but three times too small in YFe₂, and in 29 crystals whose d ln m/d ln V was 1 or more, another meta-GGA found no magnetic order in half, and typically differed by a factor of two in the rest."}, "notes": ["The values leave out spin–orbit coupling.", "The remaining notes are on the crystal's structure and ground state.", "Without a U, r²SCAN can turn an insulating oxide or halide with moments into a metal.", "r²SCAN can give a metal moments that are too large, or that the real one lacks, and can choose the wrong order."], "caution": "The crystal's structure or ground state is in some doubt; see the notes after the results.", "structure": {"cell": {"a": 10.246, "c": 9.966}, "sites": [["Ag", "18f", 0.0296, 0.2393, 0.6376], ["Ta", "3a", 0, 0, 0], ["F", "18f", 0.0145, 0.2306, 0.3935], ["F", "18f", 0.0586, 0.1733, 0.8902]], "relaxed_in": "r²SCAN", "starting_structure": "a calculated one from the Alexandria database"}, "values": {"log_moment_slope_with_log_volume": -0.01, "hydrostatic_bulk_modulus_GPa": 44.8}, "ground_state": {"method": "r²SCAN", "program": "dft", "energy_above_hull_meV_per_atom": 52, "magnetic_order": "ferromagnetic", "kind_of_order_is_decided_in_this_method": false}, "notes_on_the_results": {"notes": ["With 2% less and more volume (steps of 0.02 in ln V), and the shape and atoms relaxed, in the same magnetic order, the pressure changes by +0.95 and −0.84 GPa, which is a bulk modulus of 44.8 GPa. Each 1% of volume changes a by 0.28% and c by 0.43%.", "The integral of the spin density's size, which is 0.06 μB per atom, changes by +0.02% when squeezed and by −0.02% when stretched, so d ln m/d ln V is −0.01. The net moment doesn't change.", "The remaining notes are on the crystal's structure and ground state.", "The magnetic order is undecided, since a rougher run with opposed spins, which are slight within the atomic spheres, ended near or below parallel spins and wasn't followed up.", "The ground state's Fermi level lies about 0.2 eV below a gap of about 1.5 eV, with 1 hole between them for every 19 atoms."]}, "run_times": {"this_property": ["r²SCAN relaxation in a fixed cell, 5 runs (19 atoms, 320 k-points, spin-polarised): from 23 s (1 step) to 73 s (6 steps) on 16 vCPUs (AMD EPYC), summing to 4.1 min."]}}